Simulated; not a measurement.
{"formula": "Cs3GaPu2Br9", "space_group": "P-3m1", "property": "magnetic ground state among collinear orders", "method": {"name": "r²SCAN+rVV10", "program": "dft", "known_error": "On compounds of Ce, Yb and the actinides in our tests, it told rightly whether a magnet has a net moment or is an antiferromagnet in 29 of 41, and gave moments to 30 of 43 that have no magnetic order."}, "notes": ["The moments are spins alone, and a site's is that within a sphere whose radius is about 0.4 of its atom's shortest bond.", "The values with spin–orbit coupling rest on a further run, with no atom moved and the spins started along c. All the others leave it out. A small change in an actinide's spin doesn't show that the coupling matters little.", "A partly filled 5f shell has several states in r²SCAN, and a calculation can end in one that is up to 0.1 eV per atom above the lowest, with another gap and another ranking of the magnetic orders. In our tests, r²SCAN's volumes for metals with moments on plutonium ran from 6% too small to 10% too large.", "The moments on plutonium are the spins alone, without the orbital moment, which opposes the spin and is usually as large or larger. The real moments on plutonium, and their order, may be quite different, and in many such metals they vanish. With five 5f electrons plutonium's real moment is about 1 μB at most, and with six it is zero, so a larger spin here doesn't mean a larger real moment.", "Without a U, r²SCAN+rVV10 can turn an insulating oxide or halide with moments into a metal.", "r²SCAN+rVV10 can give a metal moments that are too large, or that the real one lacks, and can choose the wrong order."], "caution": "Some of these results are doubtful; see the notes after them.", "structure": {"cell": {"a": 8.215, "c": 10.143}, "sites": [["Cs", "1a", 0, 0, 0], ["Cs", "2d", "1/3", "2/3", 0.3524], ["Ga", "1b", 0, 0, 0.5], ["Pu", "2d", "1/3", "2/3", 0.83], ["Br", "3e", 0.5, 0, 0], ["Br", "6i", 0.1667, 0.8333, 0.6733]], "relaxed_in": "r²SCAN+rVV10", "starting_structure": "a calculated one from the Alexandria database"}, "values": {"magnetic_order": "antiferromagnetic", "kind_of_order_is_decided_in_this_method": false, "net_moment_μB_per_formula_unit": 0.0, "site_moments_μB": {"Pu": [5.14, -5.14]}, "with_spin_orbit": {"sizes_of_spin_moments_μB": {"Pu": 4.98}}, "without_it_on_the_same_k_points": {"sizes_of_spin_moments_μB": {"Pu": 5.14}}, "list_of_orders_from_another_structure_or_filling": [{"order": "the ground state's order (spins opposed in 1/3 of the Pu–Pu pairs at 5.86 Å and 2/3 at 8.19 Å)", "energy_meV_per_magnetic_atom": -74}, {"order": "spins opposed in 1/3 of the Pu–Pu pairs at 5.86 Å and 1/3 at 8.19 Å", "energy_meV_per_magnetic_atom": -73}, {"order": "spins opposed in 2/3 of the Pu–Pu pairs at 5.86 Å and 2/3 at 8.19 Å", "energy_meV_per_magnetic_atom": -60}, {"order": "spins opposed in 2/3 of the Pu–Pu pairs at 5.86 Å and 1/3 at 8.19 Å", "energy_meV_per_magnetic_atom": -60}, {"order": "parallel spins", "energy_meV_per_magnetic_atom": 0}, {"order": "spins opposed in all of the Pu–Pu pairs at 5.86 Å and none at 8.19 Å", "energy_meV_per_magnetic_atom": 41}]}, "ground_state": {"method": "r²SCAN+rVV10", "program": "dft", "energy_above_hull_meV_per_atom": 107}, "notes_on_the_results": {"notes": ["By their coarse meshes of k-points, the list's energies can be several meV off.", "The magnetic order is undecided, since the lowest states are too close to rank with confidence. One of them has a net moment of 11.0 μB per formula unit, and the values are for another. Spins are opposed in 1/3 of the Pu–Pu pairs at 5.86 Å and in 2/3 at 8.21 Å. The spins form alternating (011) layers, 5.8 Å apart. The pairs that Br bridges at over 140° are Pu–Br–Pu at 5.86 Å (180°), 1/3 opposed.", "This is the lowest state found from ten collinear starts. The list's distances and energies, per Pu, are from rougher runs with fewer k-points, on the structure to which parallel spins first relaxed. With the two compared states relaxed and with the full k-points, this state lies 0.4 meV per Pu below parallel spins. The list leaves out further states, from +1.4 up.", "Parallel spins gain 76 meV per Pu on leaving the crystal's symmetry, under which the electrons share a degenerate level's orbitals equally. That comes from filling some of those orbitals rather than others, together with the distortion, and mostly from the filling if the atoms hardly move. The comparison of the orders allows for it.", "Spin–orbit coupling, which the search of orders leaves out, splits an f shell's levels by itself, so the real crystal may gain nothing by distorting.", "In its magnetic order, a distortion strains the crystal by up to 0.3% and shifts atoms by up to 0.03 Å, which is averaged out in the structure that is given.", "The list is from before parallel spins gained 76 meV per Pu, so its differences hold much of that gain, and aren't couplings of the spins.", "The ground state's Fermi level lies about 0.1 eV above a gap of about 0.4 eV, with 2 electrons between them for every 30 atoms. DFT can miss strong correlation in the 5f bands of plutonium, so the real states at the Fermi level may be quite different."]}}